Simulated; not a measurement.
{"formula": "RbNpS2", "space_group": "R-3m", "property": "orbital make-up of the electronic states", "method": {"name": "r²SCAN+rVV10, with Löwdin's projections of the states", "program": "our DFT code", "known_error": "In our tests on 61 crystals, our DFT code and VASP agreed within 0.05 eV on a centre and 1 point on a share nine times in ten, but another choice of orbitals often changes a share by 10 to 60% of itself, and typically moves a centre by 0.1 eV, or by 0.3 for an early metal's d and 0.7 for a metal's p."}, "notes": ["Our DFT code projects the states on free atoms' orbitals, made orthogonal by Löwdin's method, and our own script averages over energy, so counts and shares are approximate.", "A shell's centre is the mean energy of the middle 80% of its filled states, over all its element's atoms, and its marks are the means around their 10% and 90% points. Its count includes its share of the bonds, so a formally empty shell has one too.", "Energies are from the valence-band top, and states are counted down to −12 eV, or −17 for Rb 4p, Np 6d and S 3p. A shell may have gaps between its marks, so its centre is a mean and needn't be a level. Weight in a distant band can pull a mark far out, and the centre too.", "In reality the 5f states of Np are much changed by spin–orbit coupling and by correlation, which are left out, so their figures are only a rough guide.", "The shares of the highest filled and the lowest empty state are means over any states that are degenerate with them. Those within 0.3 eV can differ, since a flatter band nearby can outweigh that state.", "The rest of the states lies in shells that aren't named, such as most elements' outer s, or in no orbital, as between the atoms. Most metals' empty p shells aren't projected on, so their neighbours' counts and shares take in part of that weight.", "The d shell of Np is wide enough to take in part of the neighbours' states, so its weight in the filled states can be too high.", "These states are calculated without spin–orbit coupling, which would split Rb 4p.", "The remaining notes are on the crystal's structure and ground state.", "A partly filled 5f shell has several states in r²SCAN, and a calculation can end in one that is up to 0.1 eV per atom above the lowest, with another gap and another ranking of the magnetic orders.", "The ground state's moments on neptunium are the spins alone, without the orbital moments that spin–orbit coupling brings. The real moments on neptunium, and their order, may be quite different, or they may vanish.", "r²SCAN puts the filled 5f levels of neptunium too high and the empty ones too low, so the real gap may be much wider than r²SCAN's.", "The ground state's two gaps alone don't show whether spin–orbit coupling has inverted the bands.", "With spin–orbit coupling a gap in r²SCAN+rVV10 is usually too narrow, unless the bands are inverted, so it needn't be nearer the real one than the gap without.", "r²SCAN+rVV10 can choose the wrong magnetic order, or give one to a crystal that really has none."], "caution": "The crystal's structure or ground state is in some doubt; see the notes after the results.", "structure": {"cell": {"a": 4.167, "c": 22.872}, "sites": [["Rb", "3a", 0, 0, 0], ["Np", "3b", 0, 0, 0.5], ["S", "6c", 0, 0, 0.2327]], "relaxed_in": "r²SCAN+rVV10", "starting_structure": "a calculated one from the Alexandria database"}, "values": {"filled_shells": {"Rb 4p": {"electrons_per_atom": 6.0, "centre_eV": -11.98, "lower_mark_eV": -12.6, "upper_mark_eV": -11.7}, "Np 6d": {"electrons_per_atom": 1.9, "centre_eV": null, "lower_mark_eV": null, "upper_mark_eV": -2.6}, "Np 5f": {"electrons_per_atom": 4.2, "centre_eV": -0.7, "lower_mark_eV": -2.1, "upper_mark_eV": -0.3}, "S 3p": {"electrons_per_atom": 4.8, "centre_eV": -3.3, "lower_mark_eV": -4.3, "upper_mark_eV": -2.6}}, "shares_within_0.3_eV_of_the_valence_band_top_percent": {"Np 5f": 82, "S 3p": 13, "Np 6d": 3, "the rest": 2}, "shares_within_0.3_eV_of_the_conduction_band_bottom_percent": {"Np 6d": 61, "Np 5f": 13, "S 3p": 8, "the rest": 18}, "shares_of_the_highest_filled_state_percent": {"Np 5f": 78, "S 3p": 21, "the rest": 1}, "shares_of_the_lowest_empty_state_percent": {"Np 6d": 72, "S 3p": 8, "the rest": 20}, "other_spins_edge_below_the_valence_band_top_eV": 2.32, "other_spins_edge_above_the_conduction_band_bottom_eV": 0.47, "top_and_bottom_have_opposite_spins": false}, "ground_state": {"method": "r²SCAN+rVV10", "program": "our DFT code", "energy_above_hull_meV_per_atom": 0, "magnetic_order": "ferromagnetic", "kind_of_order_is_decided_in_this_method": false}, "notes_on_the_results": {"notes": ["Part of Np 6d lies far down, among the s bands, which pull its lower mark down to −13.1 eV, and can pull its centre too, which comes out at −4.91 eV, so neither is given as a value.", "The highest energy at which Rb 4p holds most of the states is −11.47 eV, and the next band begins 6.45 eV above that.", "The remaining notes are on the crystal's structure and ground state.", "The magnetic order is undecided, since the lowest states are too close to rank with confidence.", "The gap depends on the order: in r²SCAN+rVV10 and on the same k-points, another state, with opposed spins and no net moment, has a gap that is 0.19 eV wider."]}, "run_times": {"this_property": ["Our DFT code, r²SCAN+rVV10 single point with density of states (4 atoms, 256 k-points, 2,048-point k-mesh for the density of states, spin-polarised): 43 s on 16 vCPUs (Intel Xeon)."]}}